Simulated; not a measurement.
{"formula": "Ti2GaN", "space_group": "P6_3/mmc", "property": "a first look at the mean thermal expansion and, from orthorhombic up, each axis's", "method": {"name": "quasi-harmonic phonons in a learned potential, starting from the crystal as relaxed in r²SCAN", "program": "the learned potential PET-OMAD", "settings": {"potential": "PET-OMAD"}, "run_in": "PET-OMAD", "by_quantity": ["bulk modulus: PET-OMAD, Reuss's bound at 300 K, on a structure that the potential relaxed and DFT didn't", "Grüneisen parameter: PET-OMAD, quasi-harmonic to first order, on a structure that the potential relaxed and DFT didn't, at 300 K", "heat capacity: PET-OMAD, quasi-harmonic to first order, at constant pressure, on a structure that the potential relaxed and DFT didn't, at 300 K", "linear thermal expansion: PET-OMAD, quasi-harmonic to first order, on a structure that the potential relaxed and DFT didn't, at 300 K; a mean over directions", "mean linear thermal expansion: PET-OMAD, quasi-harmonic to first order, on a structure that the potential relaxed and DFT didn't; a mean over directions"], "in_general": "The potential, not DFT, relaxes the crystal, whose phonons are calculated with it pulled and pushed. Grüneisen's relation gives the expansion, at the volume of 0 K. A potential's phonons can change erratically with strain. Which axis expands most is often wrong. The potential gives the forces and stresses. Our own scripts relax the crystal and take its compliance and force constants by finite differences, phonopy interpolates those, and the scripts sum over the modes.", "caveats": ["The phonons are on a dense mesh, with the crystal pulled and pushed a little. The axes are those of its cell in P6_3/mmc, with a = 2.98 and c = 13.20 Å. The values along them are very unsure: the length of our pulls alone can part two equivalent directions by 10 × 10⁻⁶/K, as it did when hcp Zr was treated as orthorhombic.", "In our test PET-OMAD ranked the axes rightly for only 11 of 22 crystals. It leaves out electrons, spins, defects, melting and other changes of phase, and any anharmonicity beyond the modes' shift with strain.", "This first-order formula was chosen here over the full quasi-harmonic one because it matched measured expansions better, and this crystal may have been among those compared."]}, "notes": ["Thermal expansion, quasi-harmonic to first order, in the learned potential PET-OMAD, which learned PBEsol. The potential itself relaxed the crystal, to 12.65 Å³ per atom, and every value here is for that structure, which DFT didn't relax. The phonons are on a dense mesh, with the crystal pulled and pushed a little. The axes are those of its cell in P6_3/mmc, with a = 2.98 and c = 13.20 Å. The values along them are very unsure: the length of our pulls alone can part two equivalent directions by 10 × 10⁻⁶/K, as it did when hcp Zr was treated as orthorhombic. In our test PET-OMAD ranked the axes rightly for only 11 of 22 crystals. It leaves out electrons, spins, defects, melting and other changes of phase, and any anharmonicity beyond the modes' shift with strain."], "structure": {"cell": {"a": 2.998, "c": 13.253}, "sites": [["Ti", "4f", "1/3", "2/3", 0.5869], ["Ga", "2c", "1/3", "2/3", 0.25], ["N", "2a", 0, 0, 0]], "relaxed_in": "r²SCAN", "starting_structure": "a calculated one from the Materials Project"}, "values": {"mean_linear_thermal_expansion_at_300_K_by_a_learned_potential_in_10⁻⁶/K": 9.3, "mean_linear_thermal_expansion_from_300_to_1000_K_by_a_learned_potential_in_10⁻⁶/K": 10.6, "mean_Grüneisen_parameter_at_300_K_by_a_learned_potential": 1.52, "thermal_pressure_coefficient_at_300_K_by_a_learned_potential_in_MPa/K": 4.02, "Reuss_bulk_modulus_at_300_K_by_a_learned_potential_in_GPa": "141.0 (and 148.5 at 0 K without vibrations)", "heat_capacity_at_constant_pressure_at_300_K_by_a_learned_potential_in_J/(K·mol_of_atoms)": 20.6, "thermal_expansion_along_a_at_300_K_by_a_learned_potential_in_10⁻⁶/K": 10.5, "thermal_expansion_along_b_at_300_K_by_a_learned_potential_in_10⁻⁶/K": 10.5, "thermal_expansion_along_c_at_300_K_by_a_learned_potential_in_10⁻⁶/K": 6.9}, "notes_on_the_results": {"notes": ["At 300 K the mean linear coefficient is 9.3 × 10⁻⁶/K: 10.5 across c and 6.9 along c. The mean coefficient is 4.5 at 100 K, 7.8 at 200 K, 10.0 at 400 K, 10.4 at 500 K, 10.8 at 700 K, 11.0 at 1000 K and 11.1 at 1300 K, and averages 10.6 from 300 to 1000 K. The modes and the stiffness are kept as at 0 K, so a real crystal's coefficient usually rises further when hot.", "At 300 K the coefficient is the mean Grüneisen parameter, 1.52, times the heat capacity, 2.65 J/(K cm³), over three times the bulk modulus, 144.1 GPa by Reuss's bound, all at the volume that zero-point motion gives at 0 K. The first two multiply to the thermal pressure coefficient, by which the pressure rises at fixed volume: 4.02 MPa/K.", "The lowest third of the modes, at 141 cm⁻¹ on average and with 68% of their kinetic energy on Ga, have a Grüneisen parameter of 1.61, and add 3.9 × 10⁻⁶/K to the mean coefficient. For the middle third (261 cm⁻¹, 90% on Ti) those are 1.55 and 3.4, and for the highest (525 cm⁻¹, 68% on N) 1.32 and 2.0.", "If the cell were held, the thermal pressure would grow by 4.21 across c and 3.64 along c, in MPa/K. The compliances that turn that into strain, at the volume of 0 K, are S₁₁ + S₁₂ = 3.53, S₁₃ = −1.19 and S₃₃ = 4.64 per TPa.", "Zero-point motion changes the static crystal's volume by +0.70%, and warming to 300 K by a further +0.50%. That takes the bulk modulus from the static crystal's 148.5 GPa to 141.0. The heat capacity at 300 K is 20.3 J/(K·mol of atoms) at constant volume, and 20.6 at constant pressure."]}, "run_times": {"this_calculation": ["The learned potential PET-OMAD, relaxation (8 atoms): 13 s on 4 vCPUs (Intel Xeon).", "The learned potential PET-OMAD, relaxation, and quasi-harmonic phonons in supercells (8-atom unit cell): 1.9 min on 4 vCPUs (Intel Xeon).", "Together these used 8.6 vCPU-minutes."]}}